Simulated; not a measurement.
{"series": "Al(CH3CH(CH2)CH3)(iPr-amd)* → Al(iPr-amd)* + CH3CH(CH2)CH3* (CH3CH(CH2)CH3 is isobutyl, C4H9) (iPr-amd is N,N'-diisopropylacetamidinate, C8H17N2), on the clean faces of conductors", "what_changes": "the face", "about": "These values are gathered from the members' own records, and the series may have further members that aren't given here. A pair of members is compared in the methods that have both. The methods disagree on it if two put it in opposite orders, each by more than any stated margin, and it's otherwise too close to tell if one is within that margin. Signs are counted likewise. A percentage is null where the mean size is within the margin. Agreement between methods doesn't show that they're right.", "quantities": [{"quantity": "the reaction's energy, in eV", "methods_and_checks": ["Plane-wave PAW DFT. rev-vdW-DF2 made the structures and vibrations, from starts that learned potentials proposed, and r²SCAN+rVV10, optB88-vdW and RPBE are single points on those structures. optB88-vdW is close kin to rev-vdW-DF2, so their agreement shows little, and RPBE has no dispersion, so it binds large fragments too weakly. A star marks what is adsorbed. Each fragment is alone in its cell on a clean face, where a film that grows is crowded and rough. Energies are electronic, with no zero-point energy unless they say so. Against 9 binding energies of H, O and small molecules on Ru, Rh and Ir, derived from measurements, the mean absolute error was 0.33 eV (29% of the mean size) in rev-vdW-DF2, 0.49 (43%) in r²SCAN+rVV10, 0.33 (29%) in optB88-vdW and 0.29 (25%) in RPBE. In rev-vdW-DF2, all of them were too strong. RPBE's error is mostly that of NH₃ and two alkanes, which it binds too weakly or not at all. In rev-vdW-DF2, 7 differences between them of over 0.2 eV (0.61 on average) were 25% off, and 100% had the right sign. So rev-vdW-DF2 missed our pass mark (0.2 eV and 25%, with differences under 50% off and 85% right in sign). Trends between faces are barely tested. No measured case had a halogen, a precursor or a large ligand, or was on Mo or a compound. In all 26 whole reactions that were checked against tabulated enthalpies (of metal halides, carbonyls and RuO₄), all four methods put the way from the gaseous precursor to the film too far uphill, by a mean 1.6 to 1.9 eV a molecule (47% to 57% of the mean size). Their spread doesn't show this error, and how it's shared among the steps is unknown."], "members": [{"member": "CoAl(110)", "rev-vdW-DF2": -0.36, "r²SCAN+rVV10": -0.54, "optB88-vdW": -0.17, "RPBE": -0.74}, {"member": "NiAl(100)", "rev-vdW-DF2": -0.09, "r²SCAN+rVV10": -0.07, "optB88-vdW": 0.0, "RPBE": 0.02}, {"member": "NiAl(110)", "rev-vdW-DF2": 0.42, "r²SCAN+rVV10": 0.3, "optB88-vdW": 0.53, "RPBE": -0.09}, {"member": "Ni₂Al₃(10-11)", "rev-vdW-DF2": 0.27, "r²SCAN+rVV10": 0.39, "optB88-vdW": 0.32, "RPBE": 0.2}, {"member": "η₂-CuAl(001)", "rev-vdW-DF2": 0.58, "r²SCAN+rVV10": 0.75, "optB88-vdW": 0.65, "RPBE": 0.05}, {"member": "θ-CuAl₂(001)", "rev-vdW-DF2": 0.33, "r²SCAN+rVV10": 0.21, "optB88-vdW": 0.47, "RPBE": 0.12}, {"member": "θ-CuAl₂(101)", "rev-vdW-DF2": 0.34, "r²SCAN+rVV10": 0.41, "optB88-vdW": 0.42, "RPBE": -0.31}], "agreement": {"margin": 0.05, "all methods but RPBE": {"on_each_member's_sign": {"agree": 6, "disagree": 0, "too_close_to_tell": 1}, "on_each_pair's_order": {"agree": 16, "disagree": 3, "too_close_to_tell": 2}}, "all methods": {"on_each_member's_sign": {"agree": 3, "disagree": 2, "too_close_to_tell": 2}, "on_each_pair's_order": {"agree": 10, "disagree": 10, "too_close_to_tell": 1}}, "r²SCAN+rVV10 against rev-vdW-DF2": {"on_each_member's_sign": {"agree": 7, "disagree": 0}, "on_each_pair's_order": {"agree": 16, "disagree": 3, "too_close_to_tell": 2}, "mean_difference": -0.00571, "mean_absolute_difference_as_percent_of_the_mean_size": 33.5, "mean_absolute_difference_in_changes_between_members_as_percent_of_their_mean_size": 44.0}, "optB88-vdW against rev-vdW-DF2": {"on_each_member's_sign": {"agree": 6, "disagree": 0, "too_close_to_tell": 1}, "on_each_pair's_order": {"agree": 20, "disagree": 0, "too_close_to_tell": 1}, "mean_difference": 0.104, "mean_absolute_difference_as_percent_of_the_mean_size": 30.5, "mean_absolute_difference_in_changes_between_members_as_percent_of_their_mean_size": 15.1}, "RPBE against rev-vdW-DF2": {"on_each_member's_sign": {"agree": 3, "disagree": 2, "too_close_to_tell": 2}, "on_each_pair's_order": {"agree": 11, "disagree": 8, "too_close_to_tell": 2}, "mean_difference": -0.32, "mean_absolute_difference_as_percent_of_the_mean_size": 102.9, "mean_absolute_difference_in_changes_between_members_as_percent_of_their_mean_size": 89.5}}}, {"quantity": "the barrier, as the rise from the reactants to the highest of them, the top and the products, in eV", "methods_and_checks": ["Plane-wave PAW DFT. rev-vdW-DF2 made the structures and vibrations, from starts that learned potentials proposed, and r²SCAN+rVV10, optB88-vdW and RPBE are single points on those structures. optB88-vdW is close kin to rev-vdW-DF2, so their agreement shows little, and RPBE has no dispersion, so it binds large fragments too weakly. A star marks what is adsorbed. Each fragment is alone in its cell on a clean face, where a film that grows is crowded and rough. Energies are electronic, with no zero-point energy unless they say so. Against 15 barriers of small molecules on Ru, Rh, Ir and NiAl, derived from measurements (three are those of functionals that match molecular beams, one of them RPBE), the mean absolute error was 0.41 eV (46% of the mean size) in rev-vdW-DF2, 0.50 (55%) in r²SCAN+rVV10, 0.35 (39%) in optB88-vdW and 0.16 (18%) in RPBE. On average rev-vdW-DF2 put the 7 from the gas 0.56 eV (77%) too low, the 5 splittings on the surface 0.29 eV (31%) too low and the 3 recombinations 0.28 eV (22%) too high. In rev-vdW-DF2, 29 differences between them of over 0.2 eV (0.87 on average) were 58% off, and 86% had the right sign. So rev-vdW-DF2 missed our pass mark (0.2 eV and 25%, with differences under 50% off and 85% right in sign). RPBE met it. Trends between faces are barely tested. No measured case had a halogen, a precursor or a large ligand, or was on Mo or a silicide. In all 26 whole reactions that were checked against tabulated enthalpies (of metal halides, carbonyls and RuO₄), all four methods put the way from the gaseous precursor to the film too far uphill, by a mean 1.6 to 1.9 eV a molecule (47% to 57% of the mean size). Their spread doesn't show this error, and how it's shared among the steps is unknown."], "members": [{"member": "CoAl(110)", "rev-vdW-DF2": 0.1, "r²SCAN+rVV10": 0.0, "optB88-vdW": 0.23, "RPBE": 0.0}, {"member": "NiAl(100)", "r²SCAN+rVV10": 1.59, "optB88-vdW": 1.51, "RPBE": 1.5}, {"member": "NiAl(110)", "rev-vdW-DF2": 0.69, "r²SCAN+rVV10": 0.64, "optB88-vdW": 0.74, "RPBE": 0.52}, {"member": "Ni₂Al₃(10-11)", "rev-vdW-DF2": 1.25, "r²SCAN+rVV10": 1.31, "optB88-vdW": 1.31, "RPBE": 0.58}, {"member": "η₂-CuAl(001)", "rev-vdW-DF2": 1.0, "r²SCAN+rVV10": 1.06, "optB88-vdW": 1.05, "RPBE": 0.15}, {"member": "θ-CuAl₂(001)", "note": "On a rigid slab the saddle has no imaginary mode, so its lowest one is left out of the rates.", "rev-vdW-DF2": 0.79, "r²SCAN+rVV10": 0.6, "optB88-vdW": 0.95, "RPBE": 0.91}, {"member": "θ-CuAl₂(101)", "rev-vdW-DF2": 0.72, "r²SCAN+rVV10": 0.67, "optB88-vdW": 0.73, "RPBE": 0.4}]}]}